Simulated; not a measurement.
{"formula": "Y5UN6", "space_group": "C2/m", "property": "magnetic ground state among collinear orders", "method": {"name": "r²SCAN", "program": "dft", "known_error": "On compounds of Ce, Yb and the actinides in our tests, it told rightly whether a magnet has a net moment or is an antiferromagnet in 29 of 41, and gave moments to 30 of 43 that have no magnetic order. Its competing phases and elements may have used any of our builds. Put on one zero, their energies agreed within 0.13 meV per atom in nine of ten, but about one magnetic run in fifty ended in another state."}, "notes": ["The moments are spins alone, and a site's is that within a sphere whose radius is about 0.4 of its atom's shortest bond.", "The values with spin–orbit coupling rest on a further run, with no atom moved and the spins started along c. All the others leave it out. A small change in an actinide's spin doesn't show that the coupling matters little.", "The polarisation is averaged over about 0.1 eV.", "A partly filled 5f shell has several states in r²SCAN, and a calculation can end in one that is up to 0.1 eV per atom above the lowest, with another gap and another ranking of the magnetic orders. In our tests, r²SCAN's volumes for metals with moments on uranium ran from 4% too small to 7% too large. In our tests against measurement, r²SCAN bound U₂N₃ too strongly, by 0.12 to 0.15 eV per atom, though it had UN's formation energy right.", "The moments on uranium are the spins alone, without the orbital moment, which opposes the spin and is usually as large or larger. The real moments on uranium, and their order, may be quite different, and in many such metals they vanish.", "DFT can miss strong correlation in the 5f bands of uranium, so the real states at the Fermi level may be quite different.", "r²SCAN can give a metal moments that are too large, or that the real one lacks, and can choose the wrong order."], "caution": "Some of these results are doubtful; see the notes after them.", "structure": {"cell": {"a": 5.979, "b": 10.355, "c": 5.976, "beta": 109.42}, "sites": [["Y", "2a", 0, 0, 0], ["Y", "4g", 0, 0.3317, 0], ["Y", "4h", 0, 0.1664, 0.5], ["U", "2d", 0, 0.5, 0.5], ["N", "4i", 0.2627, 0, 0.7394], ["N", "8j", 0.2398, 0.3409, 0.742]], "relaxed_in": "r²SCAN", "starting_structure": "a calculated one from the Alexandria database"}, "values": {"magnetic_order": "ferromagnetic", "kind_of_order_is_decided_in_this_method": false, "net_moment_μB_per_formula_unit": 1.04, "magnetisation_T": 0.069, "site_moments_μB": {"U": 0.91}, "spin_polarisation_at_fermi_level_percent": 12, "with_spin_orbit": {"sizes_of_spin_moments_μB": {"U": 0.79}, "net_spin_moment_μB_per_formula_unit": 0.9}, "without_it_on_the_same_k_points": {"sizes_of_spin_moments_μB": {"U": 0.92}, "net_spin_moment_μB_per_formula_unit": 1.05}, "list_of_orders": [{"order": "parallel spins", "energy_meV_per_magnetic_atom": 0}, {"order": "spins opposed in 3/4 of the U–U pairs at 5.98 Å and all at 6.91 Å", "energy_meV_per_magnetic_atom": 3.0}, {"order": "spins opposed in 3/4 of the U–U pairs at 5.98 Å and none at 6.91 Å", "energy_meV_per_magnetic_atom": 3.4}, {"order": "spins opposed in 1/4 of the U–U pairs at 5.98 Å and all at 6.91 Å", "energy_meV_per_magnetic_atom": 3.7}]}, "ground_state": {"method": "r²SCAN", "program": "dft", "energy_above_hull_meV_per_atom": 0}, "notes_on_the_results": {"notes": ["By their coarse meshes of k-points, the list's energies can be several meV off.", "The magnetic order is undecided, since the lowest states are too close to rank with confidence. One of them has opposed spins and no net moment, and the values are for another.", "This is the lowest state found from seven collinear starts. The list's distances and energies, per U, are from rougher runs with fewer k-points, on the structure relaxed from parallel spins. With the full k-points, and relaxed only where that promised a gain, the best other state lies 1.2 meV per U higher. The list leaves out further states, from +4.1 up."]}}